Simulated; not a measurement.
{"formula": "CaIrO3", "space_group": "Cmcm", "property": "relaxed structure and ground state", "method": {"name": "BEEF-vdW", "program": "VASP 6.6.1", "in_general": "The crystal is relaxed with density functional theory in VASP, a plane-wave PAW code, using BEEF-vdW, a nonlocal van der Waals functional that was trained on molecules, solids and surfaces, with spin. DFT starts from a learned potential's guess (PET-MAD or PET-OMat) where that lies near the starting structure, and from the starting structure too where the guess goes far. A few collinear magnetic orders are tried wherever a moment survives, and the relaxation keeps the starting symmetry unless such an order lowers it. All this is at 0 K, for perfectly ordered crystals, without zero-point energy, spin–orbit coupling or a Hubbard U. VASP gives the energies, forces and stresses, and our own optimiser moves the atoms and the cell, with the stress corrected for the finite cutoff.", "caveats": ["The ground state's runs didn't search the filling of the open d or f shell, so a state of lower energy, perhaps with a gap, may have been missed."]}, "values": {"volume_Å3_per_atom": 11.77, "density_g_per_cm3": 7.91, "formation_energy_eV_per_atom": -1.71, "band_gap_eV": 0.0, "magnetic_order": "antiferromagnetic", "net_spin_moment_μB_per_formula_unit": 0.0, "largest_atomic_spin_moment_μB": 0.4}, "structure": {"cell": {"a": 3.212, "b": 9.939, "c": 7.376}, "sites": [["Ca", "4c", 0, 0.2501, 0.25], ["Ir", "4a", 0, 0, 0], ["O", "4c", 0, 0.9214, 0.25], ["O", "8f", 0, 0.3745, 0.5506]], "relaxed_in": "BEEF-vdW", "starting_structure": "a measured one from the Crystallography Open Database", "before_relaxation": {"space_group": "Cmcm", "cell": {"a": 3.136, "b": 9.884, "c": 7.299}, "sites": [["Ca", "4c", 0, 0.2504, 0.25], ["Ir", "4a", 0, 0, 0], ["O", "4c", 0, 0.925, 0.25], ["O", "8f", 0, 0.3728, 0.5504]]}}, "measured": ["Measured at 293 K: a = 3.136 Å, b = 9.884 Å and c = 7.299 Å (Martin et al., American Mineralogist, 2007; COD 9010357). The relaxed volume is 4.1% larger. In the measured cell, the relaxed fractional coordinates put every atom within 0.04 Å of its measured place."], "notes_on_the_results": {"notes": ["Relaxed CaIrO₃: space group Cmcm, 10 atoms in the primitive cell, 11.77 Å³ per atom, 7.91 g/cm³", "Neighbours: Ca has 8 O (2 at 2.34, 4 at 2.51 and 2 at 2.54 Å) [1 more O at 3.27 Å]. Ir has 6 O (2 at 2.00 and 4 at 2.07 Å) [IrO₆ octahedron, angles 78 to 102°]. O1 has 2 Ir at 2.00 Å (134° apart) and 2 Ca at 2.34 Å. O2 has 2 Ir at 2.07 Å (102° apart) and 3 Ca (2 at 2.51 and 1 at 2.54 Å). The shortest Ca–Ir distance is 3.10 Å, Ca–Ca 3.21 Å and Ir–Ir 3.21 Å.", "Formation energy: −1.710 eV per atom, from fcc Ca (space group Fm-3m), fcc Ir (space group Fm-3m) and O₂ molecules.", "Magnetism: undecided, since the lowest states are too close to rank with confidence. One has a net moment of 1.0 μB per formula unit, and the results here are for another, which is antiferromagnetic, with no net moment. Spins are parallel out to 3.21 Å, and opposed in half of the Ir–Ir pairs at 3.69 Å and in half at 4.89 Å. The spins form (001) layers 3.7 Å apart, two up and two down. The moments within atomic spheres, whose radii are about 0.4 of each atom's shortest bond and so grow with it, are Ir ±0.40; O1 ±0.14 and 0.00; O2 ±0.08 μB.", "This is the lowest state found from 11 collinear starts. On the structure relaxed from parallel spins, rougher runs with fewer k-points give the states these energies in meV per Ir, by the share of Ir–Ir pairs that are opposed: none at 3.22 Å, half at 3.70 Å and all at 5.22 Å, −5.2; this order (none at 3.22 Å, half at 3.70 Å and none at 5.22 Å), −2.3; parallel, 0; none at 3.22 Å, none at 3.70 Å and all at 5.22 Å, +0.1; all at 3.22 Å, half at 3.70 Å and half at 5.22 Å (0.3 μB on Ir), +31. With each relaxed and with the full k-points, this state lies 6.4 meV per Ir below parallel spins. The order that is lowest in the list ends 0.4 meV per Ir above this one. The list leaves out further states, from +15.5 up.", "Band gap (BEEF-vdW): none, as the valence and conduction bands overlap, by at least 0.40 eV. The density of states at the Fermi level, averaged over about 0.1 eV, is 0.28 per eV per atom."]}, "run_times": {"this_calculation": ["VASP, BEEF-vdW single point, 10 runs (10 atoms): from 31 s (120 k-points, light settings) to 5.0 min (384 k-points, spin-polarised) on 16 vCPUs, summing to 17 min.", "VASP, BEEF-vdW single point, 12 runs (spin-polarised): from 1.8 min (20 atoms, 54 k-points, light settings) to 52 min (20 atoms, 192 k-points) on 32 vCPUs, summing to 1.8 h.", "The learned potential PET-OMat, finite-difference Hessian to precondition DFT's relaxation, 5 runs: from 10 s to 13 s (both of those: 10 atoms) on 4 vCPUs, summing to 58 s.", "VASP, BEEF-vdW relaxation, 2 runs (10 atoms, spin-polarised, 3 steps): 6.0 min (162 k-points) and 11 min (384 k-points) on 16 vCPUs (AMD EPYC).", "VASP, BEEF-vdW relaxation, 3 runs (20 atoms, spin-polarised): from 12 min (80 k-points, 4 steps) to 29 min (192 k-points, 3 steps) on 32 vCPUs, summing to 54 min.", "VASP, BEEF-vdW single point with band energies (20 atoms, 192 k-points, bands at 445 k-points, spin-polarised): 32 min on 32 vCPUs (AMD EPYC).", "Together these used 112 vCPU-hours."]}}